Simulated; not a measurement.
{"material": "amorphous SiO₂/largely crystalline HfO₂ with an oxide layer of Ga, at 3.6×10¹⁴ cations/cm²", "family": "thinner and thicker dipole layers between amorphous silica and largely crystalline hafnia", "design": {"dopant": "Ga", "codopant": null, "share": 50, "cations": 4}, "added_cations_1e14_per_cm2": {"Ga": 3.63}, "method": "Learned potentials made this structure. NEP89 quenched the two films, and PET-MAD relaxed them, and then, with every mass set to 25 u, melted the middle of the stack at 5000 K, held it at 3200 K for 4.5 ps, cooled it to 1400 K in 9 ps and then to 100 K, and relaxed it. r²SCAN at 500 eV (PAW, Γ point, dipole correction) then relaxed it for up to 12 steps, towards 0.12 eV/Å. Atoms tagged 0 stayed where the potentials put them, and those tagged 2 moved as one body. The undoped stacks' and crystalline oxides' values were calculated beforehand in the DFT code, with the same PAW files. A threshold shift is the vacuum step of a blank, which is the same stack with a layer of HfO₂, less this stack's. The blank's layer has as many cations as this one. What HSE06 adds to the blank is taken from a blank with eight. No cell was tested for whether bonds still join the silica to the hafnia.", "check_against_measurements": "At this dose the method failed its check. With La, Al and Y, mean shifts from the blank were 0.165 V off, where predicting no shift gives 0.166, though the three came out in the measured order. From the stack with no layer, which wasn't the check's zero, they were 0.05 V off. The measured values were interpolated or scaled from other doses, and the other elements and quantities are unchecked at this one. No measured shift was compared for Ga.", "limits": "There is no silicon channel, gate metal or fixed charge, and the layer was put at the interface by hand. The potentials have no explicit long-range electrostatics. PET-MAD's energies favour large dipoles more than r²SCAN's do, so it probably exaggerates differences between layers. The slab's free faces can set its gap. The melt's height is fixed by an assumed volume for each oxide, which the added thickness mostly repeats.", "note": "This is one small glass. Its step scatters from glass to glass by 0.6 to 1.2 V, depending on the layer, so only the mean of many is a prediction. A state's shares are as the DFT code divides it among the atoms, and another division would give other shares.", "zero_of_the_shifts": "The blank only adds HfO₂ to HfO₂, which should shift nothing, yet its vacuum step lies 0.21 ± 0.05 V from that of the stack with no layer, for an unknown cause. So the zero of these shifts is unsure by about that much, and those from the blank were mostly more negative than the measured ones.", "threshold_shift_of_all_cells_V": {"mean": 0.1, "standard_error": 0.074, "cells": 126, "mean_from_the_stack_with_no_layer": 0.311}, "r2SCAN": {"vacuum_step_hafnia_less_silica_eV": -1.581, "slab_gap_eV": 3.864, "highest_filled_state_shares": {"O": 0.95, "Si": 0.0, "Hf": 0.05, "Ga": 0.0}, "lowest_empty_state_shares": {"O": 0.41, "Si": 0.03, "Hf": 0.54, "Ga": 0.02}, "threshold_shift_V": 0.462, "largest_force_left_eV_per_angstrom": 0.064, "dopants": {"Ga": {"effective_coordination_number": 3.9, "oxygen_bond_angstrom": 1.852, "share_of_its_oxygens_on_Si": 0.76, "share_of_its_oxygens_on_Hf": 0.59}}, "Si_O_Si_bridges": 40, "oxygens_on_one_Si": 16, "O_O_bonds": 0}, "HSE06_on_that_structure": {"vacuum_step_hafnia_less_silica_eV": -1.654, "slab_gap_eV": 4.907}, "structure_from_the_learned_potentials": {"cell_angstrom": [10.5, 10.5, 28.0], "elements": "O O O O Si O O Si O O O Si O O Si O O Si O O O O O O O O O O Si O Si O Si O O Si O Si O O O O Si O Si O O Si O O Si Si Si O O Si O O O O O Si Si O Si Si O Si Si Si O O O O O O O O O O O Hf Hf O Hf Hf O O O O O O O O O O O O O Hf O Hf O Hf O O O Hf O O O O Hf O O O O O Hf O Hf O Hf Hf Hf Hf Hf Hf Hf Hf O O O Hf Hf O O Hf O O O Hf O Hf O Ga O O O O Ga Ga Ga O", "tags": "1011110101001111001100110100100110001000100101010101011100000001010010011121111122212121112221212222221212111222111122121121111121221222222211121111111111", "positions_angstrom": [[1.25, 1.923, 10.141], [8.316, 8.392, 5.663], [5.362, 5.019, 12.56], [2.242, 0.78, 12.197], [2.531, 2.004, 11.187], [9.088, 4.747, 12.542], [6.318, 6.711, 5.484], [6.317, 1.147, 14.541], [1.421, 1.264, 5.738], [6.14, 0.665, 10.562], [6.534, 1.057, 6.163], [5.37, 5.598, 6.176], [3.956, 9.622, 10.329], [4.43, 5.483, 10.011], [8.837, 8.125, 13.758], [9.763, 2.205, 12.696], [9.181, 1.003, 5.804], [1.27, 0.757, 9.035], [7.106, 0.9, 13.137], [7.484, 2.813, 11.461], [0.269, 9.429, 5.939], [5.67, 9.144, 5.971], [8.758, 7.504, 12.302], [2.989, 7.461, 9.22], [2.613, 5.385, 7.779], [6.704, 6.54, 10.855], [7.86, 4.992, 8.34], [8.038, 2.604, 7.521], [5.238, 6.067, 11.353], [3.978, 0.631, 5.939], [2.709, 4.539, 6.395], [9.203, 6.324, 10.074], [2.61, 8.74, 10.164], [3.137, 3.019, 6.692], [5.168, 0.045, 8.236], [8.206, 8.943, 8.563], [1.406, 9.74, 9.647], [0.126, 0.5, 6.322], [1.202, 4.577, 5.803], [2.591, 0.856, 8.108], [2.422, 3.423, 12.029], [9.595, 8.329, 7.985], [6.825, 8.054, 6.246], [1.989, 8.423, 11.704], [2.78, 1.459, 6.607], [3.802, 1.723, 10.191], [8.992, 4.563, 6.001], [8.145, 7.244, 10.854], [10.44, 6.802, 6.01], [5.038, 2.195, 12.383], [10.389, 5.257, 6.484], [2.244, 4.268, 13.417], [3.793, 6.082, 8.62], [9.962, 9.309, 13.714], [9.5, 3.709, 10.215], [6.44, 1.63, 11.823], [3.939, 5.173, 5.507], [8.042, 10.459, 7.998], [7.034, 8.044, 7.875], [0.086, 0.824, 7.934], [4.993, 6.322, 7.577], [9.786, 8.22, 6.369], [7.77, 4.099, 6.991], [8.103, 8.725, 10.145], [9.235, 4.966, 9.21], [4.733, 0.419, 9.773], [6.305, 4.276, 6.332], [5.329, 0.082, 6.614], [8.995, 3.349, 11.738], [7.97, 1.132, 6.886], [10.423, 5.112, 8.118], [2.694, 8.855, 14.259], [2.215, 5.859, 13.296], [9.832, 3.768, 18.817], [5.768, 7.028, 22.461], [9.736, 7.08, 18.788], [4.568, 3.494, 18.751], [4.131, 1.563, 16.804], [6.982, 3.086, 17.924], [4.799, 9.016, 16.563], [8.531, 1.776, 20.699], [1.811, 8.773, 22.088], [4.397, 0.025, 20.988], [5.043, 0.103, 14.596], [9.645, 3.527, 20.988], [5.853, 5.152, 18.304], [5.809, 5.271, 20.505], [10.116, 5.366, 16.756], [7.368, 8.482, 17.106], [7.607, 5.546, 17.392], [8.21, 7.023, 22.514], [2.958, 0.024, 22.512], [3.282, 5.275, 20.7], [7.251, 0.403, 15.688], [0.518, 7.026, 22.46], [7.347, 8.413, 14.281], [5.768, 3.524, 22.463], [0.561, 8.773, 20.503], [2.959, 3.524, 22.516], [1.81, 5.274, 22.088], [8.21, 0.024, 22.512], [7.063, 8.773, 22.089], [4.559, 10.441, 18.914], [1.811, 1.772, 22.088], [1.773, 7.039, 18.302], [0.559, 5.275, 20.502], [9.855, 10.332, 18.859], [0.809, 8.779, 18.374], [5.116, 7.002, 18.789], [3.282, 1.776, 20.699], [8.533, 8.774, 20.699], [8.53, 5.275, 20.698], [8.751, 3.677, 17.188], [0.851, 3.913, 14.239], [2.03, 4.058, 17.425], [2.14, 9.814, 17.341], [8.21, 3.526, 22.515], [5.809, 1.766, 20.506], [1.331, 9.893, 13.217], [0.558, 1.765, 20.504], [3.658, 3.557, 16.587], [7.034, 0.184, 18.378], [7.062, 1.772, 22.09], [5.762, 8.884, 18.407], [3.288, 10.308, 15.884], [0.831, 5.305, 18.39], [8.722, 10.445, 17.261], [10.317, 2.153, 14.603], [4.396, 3.526, 20.992], [5.597, 1.656, 18.418], [2.959, 7.024, 22.513], [5.81, 8.772, 20.505], [9.502, 1.684, 16.502], [9.647, 0.025, 20.986], [7.062, 5.274, 22.09], [3.282, 8.774, 20.698], [0.518, 3.526, 22.458], [4.397, 7.026, 20.989], [5.769, 0.025, 22.461], [0.518, 0.025, 22.46], [9.356, 6.85, 14.755], [8.939, 7.044, 16.944], [4.517, 7.366, 11.995], [9.647, 7.025, 20.986], [3.43, 3.739, 14.457], [6.294, 9.221, 15.464], [1.402, 0.786, 14.781], [6.009, 2.704, 14.906], [4.848, 5.069, 16.636], [8.977, 3.673, 15.126], [5.122, 3.574, 13.536], [3.029, 7.44, 12.955], [9.677, 5.101, 14.198], [9.961, 8.844, 16.76]]}, "structure_after_r2SCAN": {"cell_angstrom": [10.5, 10.5, 28.0], "elements": "O O O O Si O O Si O O O Si O O Si O O Si O O O O O O O O O O Si O Si O Si O O Si O Si O O O O Si O Si O O Si O O Si Si Si O O Si O O O O O Si Si O Si Si O Si Si Si O O O O O O O O O O O Hf Hf O Hf Hf O O O O O O O O O O O O O Hf O Hf O Hf O O O Hf O O O O Hf O O O O O Hf O Hf O Hf Hf Hf Hf Hf Hf Hf Hf O O O Hf Hf O O Hf O O O Hf O Hf O Ga O O O O Ga Ga Ga O", "tags": "1011110101001111001100110100100110001000100101010101011100000001010010011121111122212121112221212222221212111222111122121121111121221222222211121111111111", "positions_angstrom": [[1.28, 1.929, 10.127], [8.316, 8.392, 5.663], [5.45, 4.944, 12.506], [2.283, 0.723, 12.138], [2.576, 1.959, 11.148], [9.157, 4.651, 12.5], [6.318, 6.711, 5.484], [6.321, 1.028, 14.463], [1.421, 1.264, 5.738], [6.186, 0.562, 10.555], [6.534, 1.057, 6.163], [5.37, 5.598, 6.176], [3.966, 9.584, 10.32], [4.438, 5.477, 10.004], [8.94, 8.033, 13.69], [9.855, 2.096, 12.564], [9.181, 1.003, 5.804], [1.27, 0.757, 9.035], [7.202, 0.81, 13.105], [7.546, 2.727, 11.417], [0.269, 9.429, 5.939], [5.67, 9.144, 5.971], [8.882, 7.448, 12.229], [2.994, 7.462, 9.178], [2.613, 5.385, 7.779], [6.746, 6.529, 10.832], [7.86, 4.992, 8.34], [8.038, 2.604, 7.521], [5.291, 6.023, 11.329], [3.978, 0.631, 5.939], [2.709, 4.539, 6.395], [9.24, 6.327, 10.044], [2.613, 8.723, 10.127], [3.137, 3.019, 6.692], [5.168, 0.045, 8.236], [8.206, 8.943, 8.563], [1.407, 9.741, 9.654], [0.126, 0.5, 6.322], [1.202, 4.577, 5.803], [2.591, 0.856, 8.108], [2.507, 3.38, 11.966], [9.595, 8.329, 7.985], [6.825, 8.054, 6.246], [2.013, 8.332, 11.647], [2.78, 1.459, 6.607], [3.859, 1.691, 10.173], [8.992, 4.563, 6.001], [8.18, 7.238, 10.819], [10.44, 6.802, 6.01], [5.124, 2.094, 12.366], [10.389, 5.257, 6.484], [2.3, 4.173, 13.371], [3.793, 6.082, 8.62], [10.028, 9.25, 13.675], [9.521, 3.678, 10.157], [6.524, 1.538, 11.794], [3.939, 5.173, 5.507], [8.042, 10.459, 7.998], [7.034, 8.044, 7.875], [0.086, 0.824, 7.934], [4.993, 6.322, 7.577], [9.786, 8.22, 6.369], [7.77, 4.099, 6.991], [8.118, 8.73, 10.146], [9.235, 4.966, 9.21], [4.767, 0.372, 9.777], [6.305, 4.276, 6.332], [5.329, 0.082, 6.614], [9.058, 3.269, 11.674], [7.97, 1.132, 6.886], [10.423, 5.112, 8.118], [2.722, 8.741, 14.179], [2.239, 5.765, 13.27], [9.906, 3.54, 18.631], [5.861, 6.778, 22.274], [9.814, 6.822, 18.61], [4.64, 3.251, 18.574], [4.19, 1.353, 16.656], [7.052, 2.866, 17.788], [4.844, 8.815, 16.388], [8.624, 1.527, 20.512], [1.904, 8.524, 21.901], [4.49, -0.225, 20.802], [5.072, -0.05, 14.423], [9.737, 3.277, 20.801], [5.933, 4.915, 18.136], [5.902, 5.022, 20.318], [10.176, 5.15, 16.538], [7.439, 8.264, 16.96], [7.68, 5.32, 17.236], [8.303, 6.773, 22.327], [3.051, -0.226, 22.325], [3.375, 5.025, 20.513], [7.194, 0.268, 15.652], [0.61, 6.777, 22.273], [7.45, 8.311, 14.187], [5.861, 3.274, 22.276], [0.653, 8.523, 20.316], [3.052, 3.274, 22.329], [1.903, 5.024, 21.901], [8.302, -0.226, 22.325], [7.156, 8.524, 21.902], [4.637, 10.203, 18.73], [1.904, 1.522, 21.901], [1.844, 6.811, 18.091], [0.652, 5.025, 20.315], [9.932, 10.103, 18.687], [0.882, 8.544, 18.195], [5.191, 6.763, 18.625], [3.374, 1.526, 20.512], [8.626, 8.524, 20.512], [8.623, 5.026, 20.511], [8.798, 3.448, 17.031], [0.91, 3.764, 14.163], [2.069, 3.839, 17.253], [2.211, 9.613, 17.227], [8.302, 3.276, 22.328], [5.902, 1.516, 20.319], [1.392, 9.798, 13.126], [0.651, 1.516, 20.317], [3.731, 3.351, 16.489], [7.123, -0.069, 18.276], [7.154, 1.523, 21.903], [5.822, 8.642, 18.22], [3.321, 10.153, 15.765], [0.875, 5.096, 18.195], [8.781, 10.208, 17.115], [10.361, 1.985, 14.476], [4.489, 3.276, 20.805], [5.693, 1.403, 18.237], [3.052, 6.774, 22.326], [5.902, 8.522, 20.318], [9.536, 1.459, 16.344], [9.74, -0.224, 20.8], [7.154, 5.024, 21.903], [3.374, 8.525, 20.512], [0.611, 3.276, 22.271], [4.489, 6.776, 20.802], [5.862, -0.224, 22.274], [0.61, -0.225, 22.273], [9.445, 6.727, 14.643], [8.982, 6.835, 16.786], [4.575, 7.303, 12.012], [9.74, 6.775, 20.8], [3.49, 3.627, 14.379], [6.292, 9.082, 15.276], [1.493, 0.662, 14.704], [6.021, 2.577, 14.862], [4.91, 4.877, 16.496], [9.013, 3.473, 14.974], [5.19, 3.502, 13.481], [3.052, 7.337, 12.904], [9.784, 4.952, 14.158], [10.029, 8.622, 16.604]]}, "run_times": ["melt and quench of 2 cells with the learned potential PET-MAD, 64 runs (154 atoms): 1,950 to 4,652 s each on 4 vCPUs (AMD EPYC, Intel Xeon).", "r²SCAN relaxation, 128 runs (154 atoms): 86 to 663 s each on 16 vCPUs (AMD EPYC, Intel Xeon).", "HSE06 single point, 4 runs (154 atoms): 330 to 685 s each on 16 vCPUs (AMD EPYC, Intel Xeon)."]}